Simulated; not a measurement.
{"formula": "CsRb2Ge2Cl7", "space_group": "C2/m", "property": "band gap", "method": {"name": "HSE06, without phonons or spin–orbit coupling, but for the values that name the coupling", "program": "dft", "known_error": "In our tests on 31 oxides and halides of Zn, Cd, Ga, In, Ge, Sn or Sb, HSE06's gap was nearly always narrower than the measured one, by 0.55 eV on average."}, "notes": ["Coordinates of k are in the reciprocal axes of the conventional cell."], "structure": {"cell": {"a": 7.433, "b": 7.479, "c": 13.869, "beta": 105.89}, "sites": [["Cs", "2a", 0, 0, 0], ["Rb", "4i", 0.1854, 0, 0.3624], ["Ge", "4i", 0.4035, 0, 0.7964], ["Cl", "2b", 0, 0.5, 0], ["Cl", "4i", 0.3044, 0, 0.6032], ["Cl", "8j", 0.1283, 0.267, 0.8005]], "relaxed_in": "r²SCAN+rVV10", "starting_structure": "a calculated one from the Alexandria database"}, "values": {"band_gap_eV": 2.39, "gap_type": "direct", "valence_top_at": "zone-boundary point k = (0, 1, 0)", "conduction_bottom_at": "zone-boundary point k = (0, 1, 0)", "least_direct_gap_eV": 2.39, "band_gap_with_spin_orbit_eV": 2.34}, "ground_state": {"method": "r²SCAN+rVV10", "program": "dft", "energy_above_hull_meV_per_atom": 22, "band_gap_eV": 1.93, "magnetic_order": "none"}, "notes_on_the_results": {"notes": ["The conduction bands are as low at the zone-boundary point k = (1, 0, −0.5), to within 0.01 eV.", "The gap with spin–orbit coupling is HSE06's, less the 0.05 eV that the coupling takes from the gap in r²SCAN on this structure."]}, "run_times": {"this_property": ["HSE06 single point with band energies (12 atoms, 30 k-points, bands at 1 k-point): 14 s on 16 vCPUs (Intel Xeon).", "r²SCAN single point, 2 runs (12 atoms): 10 s (24 k-points) and 20 s (120 k-points) on 4 vCPUs (Intel Xeon).", "r²SCAN single point with band energies (12 atoms, 24 k-points, bands at 78 k-points): 11 s on 16 vCPUs (Intel Xeon).", "r²SCAN single point with band energies, 2 runs (12 atoms, 24 k-points): 13 s (bands at 15 k-points) and 17 s (bands at 23 k-points) on 4 vCPUs (Intel Xeon).", "r²SCAN+SOC single point with band energies (12 atoms, 24 k-points, with a search for the band edges over many further k-points): 16 s on 16 vCPUs (Intel Xeon).", "Together these used 15 vCPU-minutes.", "Of these, the runs added for a study of the band edges with spin–orbit coupling (methods run: r²SCAN, r²SCAN+SOC) used 11 vCPU-minutes.", "A calculation may also rest on runs that weren't added for it."]}}